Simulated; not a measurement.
{"formula": "MnAl2O4", "space_group": "Fd-3m", "property": "the elastic constants, and the bulk, shear and Young's moduli", "method": {"name": "small strains, starting from the crystal as relaxed in rev-vdW-DF2", "program": "VASP 6.6.1", "run_in": "rev-vdW-DF2", "as_run": ["VASP strained the relaxed crystal, in rev-vdW-DF2."], "in_general": "The cell is strained slightly along each independent direction, its atoms are relaxed, and the elastic constants are read from the stresses, in the ground state's own method and magnetic order. The moduli are Hill's means for a dense polycrystal at 0 K. They say how a perfect crystal gives at first, and nothing of when it yields or breaks. Our DFT code, VASP or ABINIT gives the forces and stresses, and our own scripts fit the constants to them. Outside our DFT code they also relax the atoms, and they correct VASP's stress for its cutoff."}, "notes": ["VASP strained the relaxed crystal, in rev-vdW-DF2."], "values": {"bulk_modulus_in_GPa": 186, "shear_modulus_in_GPa": 76, "Young's_modulus_in_GPa": 201}, "structure": {"origin_choice": 2, "cell": {"a": 8.231}, "sites": [["Mn", "8a", 0.125, 0.125, 0.125], ["Al", "16d", 0.5, 0.5, 0.5], ["O", "32e", 0.266, 0.266, 0.266]], "relaxed_in": "rev-vdW-DF2", "starting_structure": "a calculated one from the Materials Project"}, "notes_on_the_results": {"notes": ["Elastic constants in GPa (atoms relaxed under strains of about 1%): C₁₁ = 262, C₁₂ = 148, C₄₄ = 92.3.", "A polycrystal, by Hill's mean: bulk modulus 186 GPa, shear modulus 76.1 GPa, Young's modulus 201 GPa, Poisson's ratio 0.32."]}, "run_times": {"this_calculation": ["The learned potential PET-OMat, finite-difference Hessian to precondition DFT's relaxation, 3 runs (14 atoms): 13 to 14 s each on 4 vCPUs (AMD EPYC), summing to 40 s.", "VASP, rev-vdW-DF2 relaxation in a fixed cell for the elastic constants, 3 runs (14 atoms, 5×5×5 k-mesh, spin-polarised): from 2.0 min (2 steps) to 5.8 min (3 steps) on 16 vCPUs (AMD EPYC), summing to 13 min.", "Together these used 3.6 vCPU-hours."]}}